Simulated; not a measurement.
{"material": "amorphous Hf₅₆La₄₄ oxynitride with 24% N", "nominal_atomic_percent": {"Hf": 21.63, "La": 16.99, "N": 14.73, "O": 46.65}, "how_its_cells_were_made": "The learned potential PET-MAD-S 1.6 cooled 6 melts of about 101 atoms (starting temperature 4400 to 4500 K) at 97 to 99 K/ps, with its pressure corrected to DFT's, to 45% of their starting temperature, and then to 300 K in a few ps. VASP, in r²SCAN+rVV10 without spin, then relaxed each glass's atoms and volume at 0 K. Springs kept the hot anions from pairing. So fast a quench leaves more disorder than a real glass has, and the composition may really crystallise or unmix.", "cell": "Number 6 of 6. One cell's values scatter about the glass's.", "atoms_in_the_cell": {"Hf": 22, "La": 17, "N": 15, "O": 47}, "structure": {"method": "A learned potential's quench, last relaxed in r²SCAN+rVV10 by our DFT code.", "cubic_cell_side_angstrom": 11.478, "positions_angstrom": {"Hf": [[0.72, 9.21, 7.45], [3.11, 8.92, 4.91], [10.34, 0.81, 8.82], [5.78, 8.25, 6.5], [1.76, 3.36, 8.04], [3.88, 1.68, 9.44], [1.56, 0.53, 0.41], [1.55, 4.31, 4.6], [6.44, 0.07, 4.68], [6.0, 4.16, 8.7], [3.85, 11.14, 6.99], [3.53, 9.51, 9.79], [11.43, 8.03, 4.5], [5.87, 5.57, 0.28], [0.74, 10.81, 3.32], [0.64, 6.69, 10.23], [9.39, 7.83, 7.61], [7.26, 5.33, 5.86], [1.2, 0.98, 6.04], [9.85, 10.75, 5.66], [10.05, 5.4, 4.61], [6.64, 7.1, 9.29]], "La": [[2.61, 8.1, 1.15], [9.29, 2.53, 5.85], [6.89, 0.05, 8.32], [10.58, 2.06, 2.66], [8.96, 6.58, 0.66], [3.07, 3.9, 0.94], [4.82, 6.22, 3.5], [3.38, 6.31, 8.01], [0.11, 3.44, 10.9], [8.14, 8.72, 3.48], [6.96, 3.29, 2.96], [6.82, 9.73, 0.32], [9.43, 4.76, 8.7], [7.61, 2.38, 11.11], [4.3, 2.72, 5.66], [4.66, 0.23, 1.78], [10.66, 9.88, 11.29]], "N": [[10.48, 8.89, 6.2], [11.07, 3.63, 4.46], [11.17, 8.11, 8.81], [2.79, 1.43, 7.46], [4.53, 11.18, 9.0], [11.08, 0.64, 4.68], [4.93, 9.83, 5.62], [2.21, 10.82, 5.35], [7.32, 4.7, 10.17], [8.36, 4.33, 4.48], [11.34, 11.39, 1.59], [5.64, 0.82, 6.46], [6.79, 7.41, 11.24], [9.33, 6.06, 6.5], [2.16, 2.83, 9.95]], "O": [[2.43, 11.18, 2.14], [5.31, 1.5, 3.67], [6.51, 0.49, 0.24], [5.9, 2.2, 9.34], [2.34, 4.58, 6.4], [1.51, 5.33, 0.11], [8.84, 8.89, 1.12], [3.87, 8.27, 3.17], [0.19, 7.86, 0.34], [6.05, 6.02, 7.48], [1.91, 10.2, 10.89], [6.93, 5.76, 2.04], [9.85, 7.02, 3.39], [8.03, 1.37, 4.29], [4.05, 3.73, 8.14], [0.01, 2.36, 7.51], [4.99, 8.25, 8.56], [3.05, 4.55, 3.3], [5.69, 4.47, 4.88], [3.53, 1.23, 0.01], [8.99, 11.1, 9.77], [10.37, 9.72, 3.8], [4.95, 5.71, 9.8], [0.59, 6.11, 4.44], [4.42, 9.41, 0.16], [4.08, 7.28, 5.88], [8.88, 3.03, 1.46], [7.51, 3.81, 7.29], [6.46, 10.34, 2.83], [9.53, 2.52, 9.54], [1.08, 2.45, 1.28], [1.37, 8.85, 3.36], [2.51, 7.57, 9.94], [8.99, 0.55, 7.14], [11.45, 11.13, 7.41], [1.5, 8.06, 5.95], [7.46, 8.66, 7.77], [4.15, 6.14, 1.18], [2.1, 2.32, 4.83], [6.79, 7.23, 5.02], [8.67, 6.9, 9.26], [5.58, 3.58, 0.87], [0.1, 0.71, 10.37], [7.93, 10.21, 5.27], [0.84, 5.08, 8.79], [2.67, 9.57, 7.88], [10.42, 5.49, 10.73]]}}, "density": {"method": "The volume that VASP's r²SCAN+rVV10 gave after the learned potential's quench.", "known_error": "It was 4% from the measured density (root mean square) in 45 oxide glasses and dense films.", "g_per_cm3": 7.96}, "thermal_conductivity": {"method": "Calculated by the harmonic theory of Allen and Feldman, in r²SCAN+rVV10 without spin, by our plane-wave PAW DFT code. That relaxed the cell's atoms again at its volume, to 0.003 eV/Å, and found its force constants by perturbation theory, at 500 eV and Γ. They were interpolated to 4×4×4 wavevectors, with the long-ranged forces of the Born charges. A mode's diffusivity sums its couplings to the others by the heat flux, and we gave that sum's delta function a Gaussian's standard deviation of 0.93 meV, which is four spacings of the lower half of the modes. The modes have Bose–Einstein statistics, and the structure is frozen at every temperature. Anharmonicity, the long free paths of sound waves, any electrons' heat and a film's interfaces are left out.", "known_error": "It usually reads low, and it failed its check on films. For about 55 bulk oxide glasses at room temperature, it gave a median 0.8 of the measured value, and 0.65 to 1.1 for eight in ten. About a quarter of those were measured as diffusivities, which we multiplied by our own heat capacities. For 19 oxide and nitride films the median was 0.8 too, but that range was 0.5 to 1.6, and it predicted the changes between one laboratory's films no better than assuming none. In–Zn and In–Ga–Zn oxides read 0.45 to 0.75, and no oxide of Hf or Zr could be checked. Other temperatures are nearly unchecked, and the cold values can be much lower still, as Si₃N₄'s was at 100 K.", "at_300_k_w_per_m_k": 0.728, "along_x_y_and_z_at_300_k_w_per_m_k": [0.741, 0.761, 0.682], "by_temperature_w_per_m_k": {"100 K": 0.397, "150 K": 0.527, "200 K": 0.62, "250 K": 0.684, "300 K": 0.728, "400 K": 0.781, "500 K": 0.809, "600 K": 0.826}}, "dielectric_response": {"method": "Perturbation theory in r²SCAN+rVV10 by our DFT code, on a shifted 2×2×2 mesh, with the ions' part from the harmonic modes at Γ. One soft mode can dominate that part in a cell.", "known_error": "These weren't themselves checked against measurements. In 356 oxide cells both constants were a median 2% above those of a method in VASP, whose static constant erred by about 25% against measured oxides. That one was 1.6 to 1.8 times too high for five of nine films with much La or Zr, and only 0.4 to 0.6 of the four highest measured constants, those of Nb₂O₅, SrTa₂O₆, LaLuO₃ and a bismuth borate.", "electronic_dielectric_constant": 4.92, "static_dielectric_constant": 28.2, "mean_born_charges_e": {"Hf": 4.62, "La": 4.23, "N": -3.21, "O": -2.67}}, "run_times": ["r²SCAN+rVV10 relaxation, perturbation theory with a field and Allen–Feldman sums in our DFT code (101 atoms): 937 s on 16 vCPUs (AMD EPYC)."]}